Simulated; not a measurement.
{"formula": "AgZnGaS3", "space_group": "Cm", "property": "surface energy and band edges", "of": {"face": "(2 0 -1)", "terminations": ["Ag, with S at 0.42 Å beneath it as cut", "S, with Zn at 0.26 Å beneath it as cut"]}, "method": {"name": "r²SCAN on a slab", "program": "dft"}, "notes": ["The cut breaks 8.1 Ag–S (2.55 Å) and 4.1 Zn–S (2.39 Å) bonds per nm², for the two new faces together.", "The slab's two sides differ, so its energy and stress are their means, and any pair of numbers is in the order of the terminations.", "The slab is bare and stoichiometric. A learned potential (PET-OMat) chose its cut.", "The remaining notes are on the crystal's structure and ground state.", "r²SCAN puts Cu's and Ag's filled d levels too high, so such a compound's gap is typically 0.6 to 1.1 eV too narrow, and can close."], "caution": "Some of these results are doubtful; see the notes after them.", "values": {"mean_surface_energy_J_per_m2": null, "ionisation_energy_eV": null, "electron_affinity_eV": null}, "structure": {"cell": {"a": 12.933, "b": 3.798, "c": 5.666, "beta": 115.86}, "sites": [["Ag", "2a", 0, 0, 0], ["Zn", "2a", 0.3326, 0, 0.3155], ["Ga", "2a", 0.6638, 0, 0.6643], ["S", "2a", 0.1777, 0, 0.4378], ["S", "2a", 0.4986, 0, 0.6981], ["S", "2a", 0.8182, 0, 0.0662]], "relaxed_in": "r²SCAN", "starting_structure": "a calculated one, made by putting other elements into a structure from the Materials Project or the Crystallography Open Database and relaxing it with the learned potential PET-OMat", "slab": {"atoms": 24, "thickness_A": 20.4, "surface_cell": {"a": 3.8, "b": 6.75, "gamma": 73.7}}}, "ground_state": {"method": "r²SCAN", "program": "dft", "energy_above_hull_meV_per_atom": 22, "magnetic_order": "none"}, "notes_on_the_results": {"notes": ["As cut, the slab has an electric field inside, from a polar cut or from charge that passes between its sides, and it wasn't relaxed. Another termination of this face needn't have one. Such a field tilts a slab's levels, and makes its energy depend on its thickness. So its figures are unreliable, and none is given as a value."], "on_the_method": {"known_error": "None applies, since it gives no value."}}, "run_times": {"this_property": ["The learned potential PET-OMat, first guess at the structure, which DFT may not use (6 atoms): 8 s on 4 vCPUs (Intel Xeon).", "The learned potential PET-OMat, screening and relaxations of candidate slabs, 5 runs (at most 128 atoms): from 41 s (1 face) to 2.3 min (14 faces) on 16 vCPUs, summing to 5.8 min.", "r²SCAN relaxation in a fixed cell (36 atoms, 6 k-points, cell with vacuum, 5 steps): 55 s on 4 vCPUs (Intel Xeon 6975P-C).", "r²SCAN relaxation in a fixed cell (54 atoms, 6 k-points, cell with vacuum, 5 steps): 38 s on 16 vCPUs (AMD EPYC).", "r²SCAN single point, 10 runs: from 6 s (6 atoms, 104 k-points) to 95 s (24 atoms, 24 k-points, cell with vacuum) on 4 vCPUs, summing to 5.4 min.", "r²SCAN single point, 14 runs: from 26 s (36 atoms, 12 k-points, cell with vacuum) to 4.4 min (72 atoms, 50 k-points, cell with vacuum) on 16 vCPUs (AMD EPYC), summing to 18 min.", "r²SCAN single point with band energies (54 atoms, 8 k-points, bands at 22 k-points, cell with vacuum): 74 s on 16 vCPUs (AMD EPYC).", "r²SCAN single point with band energies, 2 runs (6 atoms, bands at 1 k-point): 10 s (135 k-points) and 13 s (72 k-points) on 4 vCPUs (AMD EPYC).", "HSE06 single point with band energies (6 atoms, 135 k-points, bands at 1 k-point): 27 s on 16 vCPUs (AMD EPYC).", "HSE06 single point (36 atoms, 6 k-points, cell with vacuum): 9.9 min on 16 vCPUs (AMD EPYC).", "Together these used 10 vCPU-hours.", "These runs were for 6 cuts of its faces together."]}}